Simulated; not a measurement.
{"formula": "HfO2", "crystal": "monoclinic HfO2", "space_group": "P2_1/c", "property": "how much a point defect lowers the lattice thermal conductivity", "of": {"defect": "N on O's site", "site": "4e (0.4295, 0.1655, 0.6568)", "charge": -1, "unpaired_electrons": 0, "guest's_distance_from_that_site_in_r²SCAN_Å": 0.04, "masses_amu": {"N": 14.0, "O": 16.0}, "1e20_per_cm3_as_percent_of_the_atoms": 0.11}, "series": ["Defects on O's site in monoclinic HfO2, at a charge of −1, as scatterers of heat", "N on O's site in monoclinic HfO2, at each charge, as a scatterer of heat", "N on O's site in different crystals, at a charge of −1, as a scatterer of heat"], "method": {"programs": "VASP 6.6.1 for the forces, phono3py 4.13 for three-phonon scattering and the Boltzmann equation, FourPhonon 1.3 for four-phonon scattering, and our own scripts for the sum over the three lowest branches, isotope scattering (by Tamura's formula), relaxations, force constants and T-matrix", "steps": ["The defect's spin and starting structure were taken from a separate search of ours in VASP, among several structures. By that search's energies in r²SCAN, set against HSE06's band edges, this is its stable charge for Fermi levels from 2.12 to 5.68 eV above the valence-band top, in a gap of 5.68 eV.", "It was relaxed in r²SCAN in supercells of 72 and 144 sites, and from r²SCAN's structure in HSE06 and in PBEsol in 72, each at that method's own lattice constants, in a uniform background charge. Its distances and stretching constants are given for the large supercell in r²SCAN, and for the small one in the other two.", "In each of those, force constants were calculated for the guest and its first neighbours, and for any far-moved or spin-bearing atoms and their neighbours, by moves of ±0.02 Å, with symmetry used for equivalent atoms. In r²SCAN's small supercell that was done for the nearest 14 atoms, out to about the second neighbours, and every method takes the outer ones' part from there. HSE06 and PBEsol take the change from the small supercell to the large one from r²SCAN. Further out, to about 9 Å, the change in the force constants comes from the defect's strain and the pure crystal's third-order constants.", "Each phonon's rate of scattering is the T-matrix's, which holds to all orders for one defect in an endless crystal (after Mingo and others, 2010). It's averaged over the defect's orientations, multiplied by the concentration, and added to the phonon's other rates. A rate that is given for a frequency is a weighted mean over the phonons within about 12% of it, each scaled to it as the fourth power (or within about 20% and as the square, for the pure crystal's). So near a sharp resonance it can be far from the rate at that very frequency. Mass and bonds interfere, so their separate parts don't add up to the whole. A resonance here is a frequency at which one scattering channel's phase shift rises through an odd multiple of π/2, where that channel scatters as strongly as it can. It may be sharp or very broad, and is counted only if the shift goes on by at least 0.1π before it falls back. The shifts are found with the crystal's spectrum smoothed over about 0.2% of its highest frequency, so a resonance that needs a sharper feature of that spectrum, such as a flat band's edge, isn't counted. In 200 tests on coarser grids of frequencies and wavevectors, 96% gave the same result within 3%. In the others the lowest resonance moved by up to 60%, or was found on only one grid.", "The pure crystal was relaxed in each method, at 0 K and with no thermal expansion. HSE06's was relaxed in r²SCAN with the hybrid's change in the forces and stress added, as found in a supercell of 72 atoms.", "Its harmonic force constants come from moving each atom by ±0.02 Å, in r²SCAN in a supercell of 144 atoms. HSE06's and PBEsol's are those, plus the method's own difference from r²SCAN in 72 atoms. Each supercell has one k-point, away from Γ, and a cutoff of 420 eV. The dipoles' long-range part has VASP's Born charges in PBEsol, and the electronic permittivity in r²SCAN from our DFT code. It's multiplied by 1.03 in HSE06 and 0.92 in PBEsol, as fitted to their distant force constants.", "Its third- and fourth-order constants were fitted to the forces in small, randomly shaken supercells, in r²SCAN and in PBEsol. HSE06 has no fit of its own. It takes r²SCAN's, with the third order multiplied by 1.02, the ratio of the two methods' cubic forces in one shaken supercell.", "The conductivity is the lattice's alone, with three-phonon, four-phonon and natural isotope scattering, and is a mean over directions unless one is named. Relaxation times were summed over a mesh of 2,197 wavevectors, except in the three lowest branches, which our own script summed over 6,000 distinct ones that crowd towards Γ. There the three- and four-phonon rates are interpolated, with the three-phonon ones near Γ calculated on meshes two and four times as fine. For longer waves than were calculated, both are taken to fall as the square of the frequency. What the full solution of the Boltzmann equation adds to the relaxation times' result was taken from a mesh of 125 wavevectors, and the tunnelling between branches was added."], "known_error": "This method missed our pass mark against measurements at 300 K. For 11 impurities that give few free carriers, r²SCAN's added thermal resistivity is typically off by a factor of 1.6, either way, where the mark was 1.5. The worst three are off by 2.5 to 3, and the conductivity itself typically by 22%. Of 21 pairs of their samples that differ clearly, 15 are in the right order. A twelfth impurity gave no result. No oxide is in that check. It's much worse for dopants that give free carriers. For five in Si, 3C-SiC and GaN, the measured added resistivity is typically four times r²SCAN's, and can be far more, probably because the carriers' own scattering is left out. So these values aren't those of a crystal with that many free carriers. The change in the force constants is cut off beyond the nearest atoms, in every method alike. Against r²SCAN's own forces for a frozen sound wave, on ten dopants, that put the bonds' part of the scattering off by about 10% in the middle of the acoustic band, and by a typical factor of 1.5 (2.7 at worst) at the lowest frequencies tested, either way. Against published calculations of 12 defects, r²SCAN's added resistivity is within 40% for nine. For three shallow dopants it's about two to four times smaller than theirs, which we haven't explained."}, "results": {"r²SCAN": {"mean_conductivity_at_300_K_without_free_carriers_W_per_m_K": {"pure": 13.1, "1e17 per cm³": 13.1, "1e18 per cm³": 13.1, "1e19 per cm³": 13.0, "1e20 per cm³": 12.7, "1e21 per cm³": 10.7}, "defects_per_cm3_that_lower_it_by": {"a tenth": 4.5e+20, "half": "over 1e21"}, "with_1e20_defects_per_cm3": {"fall_at_300_K_percent": 2.7, "added_thermal_resistivity_at_300_K_m_K_per_kW": 2.1, "conductivity_at_300_K_with_part_of_the_scattering_W_per_m_K": {"the change of mass alone": 13.1, "the change of the bonds alone": 12.7}, "other_conductivities_W_per_m_K": {"along a, at 300 K": {"pure": 13.1, "with_defects": 12.7}, "along b, at 300 K": {"pure": 14.9, "with_defects": 14.5}, "across a and b, at 300 K": {"pure": 11.2, "with_defects": 10.9}, "at 200 K": {"pure": 21.7, "with_defects": 20.7}, "at 400 K": {"pure": 9.51, "with_defects": 9.34}, "at 600 K": {"pure": 6.32, "with_defects": 6.25}, "with boundaries that limit free paths to 20 nm, at 300 K": {"pure": 5.41, "with_defects": 5.27}, "with boundaries that limit free paths to 100 nm, at 300 K": {"pure": 8.42, "with_defects": 8.17}, "with boundaries that limit free paths to 1000 nm, at 300 K": {"pure": 11.4, "with_defects": 11.0}}, "below_which_half_of_the_heat_is_carried_by_relaxation_times_at_300_K": {"frequency_THz": {"pure": 2.3}, "free_path_nm": {"pure": 41}}, "mean_scattering_rates_of_phonons_at_300_K_per_ns": {"1.5 THz": {"by_the_defects": 0.2, "by_their_mass_alone": 0.00015, "by_their_bonds_alone": 0.21, "in_the_pure_crystal": 40}, "2 THz": {"by_the_defects": 0.81, "by_their_mass_alone": 0.00045, "by_their_bonds_alone": 0.84, "in_the_pure_crystal": 61}, "3 THz": {"by_the_defects": 10, "by_their_mass_alone": 0.0024, "by_their_bonds_alone": 10, "in_the_pure_crystal": 120}, "4 THz": {"by_the_defects": 14, "by_their_mass_alone": 0.016, "by_their_bonds_alone": 15, "in_the_pure_crystal": 180}, "6 THz": {"by_the_defects": 13, "by_their_mass_alone": 0.28, "by_their_bonds_alone": 14, "in_the_pure_crystal": 330}, "8 THz": {"by_the_defects": 24, "by_their_mass_alone": 5.3, "by_their_bonds_alone": 21, "in_the_pure_crystal": 670}}}, "lowest_resonance": "none up to 8.4 THz, below which over 90% of the pure crystal's heat is carried", "the_guest's_neighbours": [{"to": "1 Hf", "distance_Å": 1.98, "stretching_constant_eV_per_Å2": 13.5}, {"to": "1 Hf", "distance_Å": 2.0, "stretching_constant_eV_per_Å2": 11.5}, {"to": "1 Hf", "distance_Å": 2.07, "stretching_constant_eV_per_Å2": 7.7}, {"to": "1 O", "distance_Å": 2.59, "stretching_constant_eV_per_Å2": 5.1}, {"to": "1 O", "distance_Å": 2.61, "stretching_constant_eV_per_Å2": 5.0}], "O's_neighbours_in_the_pure_crystal": [{"to": "1 Hf", "distance_Å": 2.03, "stretching_constant_eV_per_Å2": 7.6}, {"to": "1 Hf", "distance_Å": 2.04, "stretching_constant_eV_per_Å2": 6.7}, {"to": "1 Hf", "distance_Å": 2.13, "stretching_constant_eV_per_Å2": 3.9}, {"to": "1 O", "distance_Å": 2.52, "stretching_constant_eV_per_Å2": 4.9}, {"to": "1 O", "distance_Å": 2.56, "stretching_constant_eV_per_Å2": 4.6}], "principal_stiffnesses_against_moving_that_atom_alone_eV_per_Å2": {"N": [5.2, 20.6, 37.5], "O in the pure crystal": [5.1, 15.2, 26.8]}}, "HSE06": {"mean_conductivity_at_300_K_without_free_carriers_W_per_m_K": {"pure": 13.0, "1e17 per cm³": 13.0, "1e18 per cm³": 13.0, "1e19 per cm³": 13.0, "1e20 per cm³": 12.7, "1e21 per cm³": 10.6}, "defects_per_cm3_that_lower_it_by": {"a tenth": 4.2e+20, "half": "over 1e21"}, "with_1e20_defects_per_cm3": {"fall_at_300_K_percent": 2.8, "added_thermal_resistivity_at_300_K_m_K_per_kW": 2.2, "conductivity_at_300_K_with_part_of_the_scattering_W_per_m_K": {"the change of mass alone": 13.0, "the change of the bonds alone": 12.7}, "other_conductivities_W_per_m_K": {"along a, at 300 K": {"pure": 13.2, "with_defects": 12.8}, "along b, at 300 K": {"pure": 14.6, "with_defects": 14.2}, "across a and b, at 300 K": {"pure": 11.4, "with_defects": 11.0}, "at 200 K": {"pure": 21.7, "with_defects": 20.6}, "at 400 K": {"pure": 9.49, "with_defects": 9.31}, "at 600 K": {"pure": 6.31, "with_defects": 6.24}, "with boundaries that limit free paths to 20 nm, at 300 K": {"pure": 5.4, "with_defects": 5.25}, "with boundaries that limit free paths to 100 nm, at 300 K": {"pure": 8.4, "with_defects": 8.12}, "with boundaries that limit free paths to 1000 nm, at 300 K": {"pure": 11.3, "with_defects": 11.0}}, "below_which_half_of_the_heat_is_carried_by_relaxation_times_at_300_K": {"frequency_THz": {"pure": 2.3}, "free_path_nm": {"pure": 41}}, "mean_scattering_rates_of_phonons_at_300_K_per_ns": {"1.5 THz": {"by_the_defects": 0.2, "by_their_mass_alone": 0.00014, "by_their_bonds_alone": 0.2, "in_the_pure_crystal": 40}, "2 THz": {"by_the_defects": 0.84, "by_their_mass_alone": 0.00043, "by_their_bonds_alone": 0.86, "in_the_pure_crystal": 61}, "3 THz": {"by_the_defects": 12, "by_their_mass_alone": 0.0022, "by_their_bonds_alone": 12, "in_the_pure_crystal": 120}, "4 THz": {"by_the_defects": 15, "by_their_mass_alone": 0.015, "by_their_bonds_alone": 15, "in_the_pure_crystal": 190}, "6 THz": {"by_the_defects": 14, "by_their_mass_alone": 0.27, "by_their_bonds_alone": 15, "in_the_pure_crystal": 330}, "8 THz": {"by_the_defects": 24, "by_their_mass_alone": 5.3, "by_their_bonds_alone": 22, "in_the_pure_crystal": 670}}}, "lowest_resonance": "none up to 8.5 THz, below which over 90% of the pure crystal's heat is carried", "the_guest's_neighbours": [{"to": "1 Hf", "distance_Å": 1.98, "stretching_constant_eV_per_Å2": 13.4}, {"to": "1 Hf", "distance_Å": 2.0, "stretching_constant_eV_per_Å2": 11.0}, {"to": "1 Hf", "distance_Å": 2.05, "stretching_constant_eV_per_Å2": 8.2}, {"to": "2 O", "distance_Å": 2.59, "stretching_constant_eV_per_Å2": 5.4}], "O's_neighbours_in_the_pure_crystal": [{"to": "1 Hf", "distance_Å": 2.03, "stretching_constant_eV_per_Å2": 7.2}, {"to": "1 Hf", "distance_Å": 2.04, "stretching_constant_eV_per_Å2": 6.5}, {"to": "1 Hf", "distance_Å": 2.12, "stretching_constant_eV_per_Å2": 4.1}, {"to": "1 O", "distance_Å": 2.52, "stretching_constant_eV_per_Å2": 5.0}, {"to": "1 O", "distance_Å": 2.55, "stretching_constant_eV_per_Å2": 5.0}], "principal_stiffnesses_against_moving_that_atom_alone_eV_per_Å2": {"N": [5.2, 21.3, 38.0], "O in the pure crystal": [5.2, 15.7, 27.0]}}, "PBEsol": {"mean_conductivity_at_300_K_without_free_carriers_W_per_m_K": {"pure": 13.2, "1e17 per cm³": 13.2, "1e18 per cm³": 13.2, "1e19 per cm³": 13.2, "1e20 per cm³": 12.8, "1e21 per cm³": 10.7}, "defects_per_cm3_that_lower_it_by": {"a tenth": 4.3e+20, "half": "over 1e21"}, "with_1e20_defects_per_cm3": {"fall_at_300_K_percent": 2.8, "added_thermal_resistivity_at_300_K_m_K_per_kW": 2.2, "conductivity_at_300_K_with_part_of_the_scattering_W_per_m_K": {"the change of mass alone": 13.2, "the change of the bonds alone": 12.8}, "other_conductivities_W_per_m_K": {"along a, at 300 K": {"pure": 13.0, "with_defects": 12.6}, "along b, at 300 K": {"pure": 15.4, "with_defects": 14.9}, "across a and b, at 300 K": {"pure": 11.3, "with_defects": 11.0}, "at 200 K": {"pure": 22.2, "with_defects": 21.1}, "at 400 K": {"pure": 9.56, "with_defects": 9.38}, "at 600 K": {"pure": 6.33, "with_defects": 6.26}, "with boundaries that limit free paths to 20 nm, at 300 K": {"pure": 5.37, "with_defects": 5.23}, "with boundaries that limit free paths to 100 nm, at 300 K": {"pure": 8.44, "with_defects": 8.17}, "with boundaries that limit free paths to 1000 nm, at 300 K": {"pure": 11.4, "with_defects": 11.1}}, "below_which_half_of_the_heat_is_carried_by_relaxation_times_at_300_K": {"frequency_THz": {"pure": 2.3}, "free_path_nm": {"pure": 42}}, "mean_scattering_rates_of_phonons_at_300_K_per_ns": {"1.5 THz": {"by_the_defects": 0.23, "by_their_mass_alone": 0.00016, "by_their_bonds_alone": 0.24, "in_the_pure_crystal": 40}, "2 THz": {"by_the_defects": 0.92, "by_their_mass_alone": 0.00048, "by_their_bonds_alone": 0.95, "in_the_pure_crystal": 60}, "3 THz": {"by_the_defects": 10, "by_their_mass_alone": 0.0029, "by_their_bonds_alone": 11, "in_the_pure_crystal": 120}, "4 THz": {"by_the_defects": 15, "by_their_mass_alone": 0.019, "by_their_bonds_alone": 15, "in_the_pure_crystal": 180}, "6 THz": {"by_the_defects": 13, "by_their_mass_alone": 0.31, "by_their_bonds_alone": 14, "in_the_pure_crystal": 320}, "8 THz": {"by_the_defects": 28, "by_their_mass_alone": 5.6, "by_their_bonds_alone": 23, "in_the_pure_crystal": 670}}}, "lowest_resonance": "none up to 7.9 THz, below which over 90% of the pure crystal's heat is carried", "the_guest's_neighbours": [{"to": "1 Hf", "distance_Å": 1.98, "stretching_constant_eV_per_Å2": 13.0}, {"to": "1 Hf", "distance_Å": 2.0, "stretching_constant_eV_per_Å2": 11.1}, {"to": "1 Hf", "distance_Å": 2.06, "stretching_constant_eV_per_Å2": 7.8}, {"to": "1 O", "distance_Å": 2.58, "stretching_constant_eV_per_Å2": 4.9}, {"to": "1 O", "distance_Å": 2.61, "stretching_constant_eV_per_Å2": 5.0}], "O's_neighbours_in_the_pure_crystal": [{"to": "1 Hf", "distance_Å": 2.03, "stretching_constant_eV_per_Å2": 7.2}, {"to": "1 Hf", "distance_Å": 2.04, "stretching_constant_eV_per_Å2": 6.7}, {"to": "1 Hf", "distance_Å": 2.12, "stretching_constant_eV_per_Å2": 4.1}, {"to": "1 O", "distance_Å": 2.52, "stretching_constant_eV_per_Å2": 4.6}, {"to": "1 O", "distance_Å": 2.56, "stretching_constant_eV_per_Å2": 4.5}], "principal_stiffnesses_against_moving_that_atom_alone_eV_per_Å2": {"N": [4.8, 19.6, 36.4], "O in the pure crystal": [4.8, 14.6, 26.2]}}}, "agreement": "At 300 K, 1e20 of these defects per cm³ lower the mean conductivity by 2.7% in r²SCAN, 2.8% in HSE06 and 2.8% in PBEsol. So the methods agree closely on the added resistivity, whose largest value is 1.07 times the smallest. Beside that of the O that it replaces, the guest's mean stiffness is 34% higher in r²SCAN, 35% higher in HSE06 and 33% higher in PBEsol. In every method the change of the bonds alone scatters more than that of mass. None of them has a resonance in the range that was searched.", "structure": {"host": {"cell_in_Å": {"r²SCAN": {"a": 5.09, "b": 5.158, "c": 5.266, "β": 99.473}, "HSE06": {"a": 5.091, "b": 5.147, "c": 5.263, "β": 99.523}, "PBEsol": {"a": 5.075, "b": 5.156, "c": 5.243, "β": 99.625}}, "sites_in_r²SCAN": [["Hf", "4e", 0.2237, 0.0417, 0.2922], ["O", "4e", 0.0523, 0.7422, 0.5209], ["O", "4e", 0.4295, 0.1655, 0.6568]], "starting_structure": "a measured one from the Crystallography Open Database"}, "the_guest's_place_in_r²SCAN_as_fractions_of_the_cell": [0.425, 0.163, 0.662], "nearby_atoms_in_r²SCAN_in_Å_from_the_guest_with_x_along_a_and_y_in_the_plane_of_a_and_b": [["N", 0.0, 0.0, 0.0], ["Hf", -1.12, 1.49, 0.67], ["Hf", 1.7, -1.03, 0.23], ["Hf", -0.67, -0.6, -1.86], ["O", -2.35, 0.5, -0.96], ["O", 1.04, -1.7, -1.69], ["O", 0.48, 0.89, -2.66], ["O", -0.44, 0.95, 2.64], ["O", 0.62, -2.63, 0.92], ["O", 0.58, 2.63, 0.97], ["O", -1.79, -2.19, -0.74], ["O", 2.4, 0.42, 1.66], ["O", 2.84, 0.5, -0.96], ["O", -2.72, 0.41, 1.66]]}, "notes": {"on all the methods": ["These values are for this defect alone, spread at random, with no clusters or precipitates. The higher concentrations may be far more than the crystal can dissolve.", "A charged defect comes with free carriers or with other defects that balance its charge, and their own scattering is left out, as is any heat that carriers conduct. For a shallow dopant, the free carriers can scatter more than the dopant does.", "The charge's pull on the ions is included only within the supercell. In 16 tests in r²SCAN, carrying it on to 11 Å by Coulomb's law typically raised the added resistivity by about 10% (from −4 to +21%), so it's probably a little low here, unless other charges screen that pull. The rates at the lowest frequencies typically rose by half, and at most nearly threefold, while some others fell. In 56 more tests it moved the lowest resonance by over 10% in about a tenth, and at most by a factor of two.", "Spin–orbit coupling is left out.", "In r²SCAN, the added resistivity at 1e20 per cm³ changes by 0.69% without the finest mesh of wavevectors, by relaxation times, and by 1% if the second neighbours' own force constants come from the strain alone.", "One of the pure crystal's shear moduli can be found from its long waves in two ways, which elasticity requires to agree. As speeds of sound, they differ by 9% in r²SCAN, probably from errors in the supercell's most distant force constants. ", "The fit of r²SCAN's third-order constants leaves 9.4% of the cubic forces unexplained, against 3 to 6% in most of our crystals, so the pure crystal's scattering is less sure.", "The pure crystal's own force constants and scattering rates were calculated once beforehand, in 731 core-hours, which the runs below leave out.", "VASP prints its BRMIX warning once in a charged cell's first, rough run, since that starts from neutral atoms' density. That one is harmless."]}, "run_times": ["r²SCAN relaxation in VASP (72 atoms): 565 s on 16 vCPUs (Intel Xeon).", "r²SCAN force constants in VASP, 3 runs (72 atoms): 1,569 to 2,120 s each on 16 vCPUs (AMD EPYC).", "the change in the force constants, and the supercell's stability, 4 runs: 2 s each on 4 vCPUs (AMD EPYC, Intel Xeon).", "r²SCAN relaxation in VASP (144 atoms): 859 s on 32 vCPUs (AMD EPYC).", "r²SCAN force constants in VASP, 3 runs (144 atoms): 2,298 to 3,368 s each on 32 vCPUs (AMD EPYC, Intel Xeon).", "the T-matrix, and the Boltzmann equation in phono3py, 3 runs: 143 to 335 s each on 16 vCPUs (AMD EPYC, Intel Xeon).", "the scattering's phase shifts, for any resonances, 3 runs: 58 to 84 s each on 16 vCPUs (AMD EPYC).", "HSE06 relaxation in VASP (72 atoms): 1,045 s on 16 vCPUs (AMD EPYC).", "HSE06 force constants in VASP, 6 runs (72 atoms): 1,707 to 2,730 s each on 16 vCPUs (AMD EPYC).", "PBEsol relaxation in VASP (72 atoms): 101 s on 16 vCPUs (Intel Xeon).", "PBEsol force constants in VASP (72 atoms): 1,102 s on 16 vCPUs (Intel Xeon)."]}